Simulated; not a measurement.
{"reaction": "BiH2(OSiMe3) → BiH2 + OSiMe3", "what": "Loss of OSiMe3 from dihydrido(trimethylsiloxo)bismuth as a radical, in the gas", "ligands": {"OSiMe3": "trimethylsiloxo"}, "about": "Each species is calculated as one uncharged molecule in vacuum, in its lowest form found, whatever its form in a real solid, liquid or vapour. Molecules are chosen to fill series, and some have never been made.", "series": ["Loss of OSiMe3 from MH2(OSiMe3) as a radical, in the gas", "Loss of X from BiH2X as a radical, in the gas", "Loss of OSiMe3 from Bi(OSiMe3)Z2 as a radical, in the gas"], "method": {"program": "The DFT code, in Gaussian basis sets, with all electrons and scalar relativity (X2C).", "structures": "Shapes, conformers and spins were searched with the learned potential OrbMol-v2. The lowest few of each spin were then relaxed in PBE0-D3(BJ), which also gave the harmonic vibrations. That used x2c-TZVPPall on C and H, and the energies' basis on other atoms.", "energies": "Single points on those structures, each with a search for lower electronic states, in x2c-TZVPPall (quadruple zeta from K on) with added diffuse functions, and with no counterpoise correction. Open shells are unrestricted, and so is a singlet where that lowers it. Each species has the spin that is lowest in ωB97M-V, which is the main method. ωB97M(2) is a double hybrid.", "CCSD(T)": "On restricted Hartree–Fock orbitals, in x2c-TZVPPall, plus MP2's change on going to x2c-QZVPPall with added diffuse functions. Hf to Hg instead have cc-pwCVTZ-PP and cc-pwCVQZ-PP, with core potentials. The valence is correlated, with any shells just under it, and the rest is frozen. It isn't extrapolated to a complete basis.", "thermal_terms": "An ideal gas at 1 bar, of rigid rotors with PBE0-D3(BJ)'s unscaled harmonic vibrations. The entropy of modes under about 100 cm⁻¹ is damped by Grimme's formula. Only one conformer counts, so entropies and free energies of floppy molecules are rough. All the methods share these terms, and the spin–orbit shift.", "charges_and_bond_orders": "Intrinsic charges and spin populations come from the DFT code's own form of intrinsic atomic orbitals, and bond orders are Wiberg–Mayer indices in similar orbitals.", "spin_orbit_coupling": "Its shift is that of self-consistent two-component PBE0, in a triple-zeta basis with spin–orbit core potentials on heavy atoms. A light degenerate radical has its first-order lowering instead, and a free F, Cl or Br atom has its hydride's shift plus that lowering (an atom's from the DFT code's built-in PBE atom)."}, "check_against_measurements": "This reaction counts as unchecked, as the check had too few cases like it. On 36 measured main-group bond enthalpies (nearly all to H, halogens or alkyls, and none of them to Ga or In), ωB97M-V is off by a mean of 10 kJ/mol (3.1%), and passes the marks that were set beforehand.", "check_of_the_search": "Of 139 random reactions that were searched again, with 2.5 times the effort and other random starts, 0 of 263 species and 2 of 32 saddles came out over 4 kJ/mol lower. The largest fall in a barrier was 41 kJ/mol (13%). The reaction enthalpies moved by a mean of 0.1 kJ/mol (0.04%). That leaves out 1 whose repeat hadn't ended.", "products_less_reactants": {"enthalpy_at_298_K_kJ_per_mol": {"ωB97M-V": 291.9, "PBE0-D3(BJ)": 283.9, "r²SCAN-D4": 278.2, "ωB97M(2)": 302.2, "CCSD(T)": 302.0}, "agreement": "The 5 values agree on its sign. They span 24 kJ/mol, or 8% of ωB97M-V's.", "its_parts_kJ_per_mol": {"ωB97M-V electronic energy": 312.4, "spin–orbit shift": -11.4, "PBE0-D3(BJ) zero-point energy": -12.4, "heating to 298 K": 3.3}, "PBE0-D3(BJ)_entropy_at_298_K_J_per_mol_K": 162, "ωB97M-V_Gibbs_energy_at_1_bar_kJ_per_mol": {"298 K": 244, "500 K": 209, "700 K": 175}, "D3(BJ)_dispersion's_part_of_PBE0's_value_kJ_per_mol": 12.8}, "the_broken_bond_in_PBE0-D3(BJ)": {"ligand": "OSiMe3", "distances_Å": {"Bi–O": 2.057}, "bond_order": 0.74, "relaxed_force_constant_N_per_m": 276, "ligand's_intrinsic_charge_e": -0.5, "ligand's_Bader_charge_e": -0.62, "electronic_energy_to_part_the_unrelaxed_fragments_kJ_per_mol": 307, "their_relaxation_afterwards_kJ_per_mol": {"the rest": 0, "the ligand": -3}}, "ceilings_on_the_rate": {"method": "A rough ceiling, as no path was searched: the equilibrium constant, times the rate at which the two products would rejoin if every collision of hard spheres 5 Å across did so, and at most kT/h. A barrier to rejoining, a change of spin or the need to line up makes the real rate lower, perhaps by powers of ten. It's the forward rate alone, in the high-pressure limit, so a small molecule at a reactor's pressure can be far slower, and a surface far faster. The rates aren't checked against measurements, and an error of 10 kJ/mol changes one 8-fold at 300 °C. The methods share their entropies, whose error can be tenfold too, and isn't in the spread.", "200 °C": {"log10_of_the_rate_per_s": {"ωB97M-V": -13.9, "PBE0-D3(BJ)": -13.0, "r²SCAN-D4": -12.4, "ωB97M(2)": -15.0, "CCSD(T)": -15.0}, "spread_across_methods_in_powers_of_ten": 2.6, "in_ωB97M-V": {"set_by": "the products' parting", "ΔH_kJ_per_mol": 291, "log10_of_the_prefactor_of_exp(−ΔH/RT)_per_s": 18.2}}, "300 °C": {"log10_of_the_rate_per_s": {"ωB97M-V": -8.2, "PBE0-D3(BJ)": -7.5, "r²SCAN-D4": -7.0, "ωB97M(2)": -9.2, "CCSD(T)": -9.2}, "spread_across_methods_in_powers_of_ten": 2.2, "in_ωB97M-V": {"set_by": "the products' parting", "ΔH_kJ_per_mol": 290, "log10_of_the_prefactor_of_exp(−ΔH/RT)_per_s": 18.2}}, "400 °C": {"log10_of_the_rate_per_s": {"ωB97M-V": -4.3, "PBE0-D3(BJ)": -3.7, "r²SCAN-D4": -3.2, "ωB97M(2)": -5.1, "CCSD(T)": -5.1}, "spread_across_methods_in_powers_of_ten": 1.9, "in_ωB97M-V": {"set_by": "the products' parting", "ΔH_kJ_per_mol": 288, "log10_of_the_prefactor_of_exp(−ΔH/RT)_per_s": 18.1}}}, "species": [{"species": "BiH2(OSiMe3)", "name": "dihydrido(trimethylsiloxo)bismuth", "formula": "C3H11BiOSi", "spin": "singlet", "starts_relaxed": {"by the learned potential": 32, "by DFT, until clearly higher": 3}, "in_PBE0-D3(BJ)": {"bonds_to_the_centre": [{"ligand": "H", "count": 2, "distances_Å": {"Bi–H": 1.8}, "bond_order": 0.95, "relaxed_force_constant_N_per_m": 188, "ligand's_intrinsic_charge_e": -0.13}, {"ligand": "OSiMe3", "count": 1, "distances_Å": {"Bi–O": 2.057}, "bond_order": 0.74, "relaxed_force_constant_N_per_m": 276, "ligand's_intrinsic_charge_e": -0.5}], "angles_degrees": {"H–Bi–H": [89], "H–Bi–O": [95, 96]}, "centre's_charge_e": {"intrinsic": 0.76, "Bader": 1.23}, "dipole_moment_D": 1.77, "highest_filled_level_eV": -7.54, "orbital_gap_eV": 6.32, "zero_point_energy_kJ_per_mol": 334.3, "entropy_at_298_K_J_per_mol_K": 448, "strongest_harmonic_infrared_bands_[cm⁻¹,km/mol]": [[855, 180], [934, 578], [1271, 130], [1787, 484], [3127, 55]], "atoms_Å": "Bi 0.000 0.000 0.000; H -0.373 0.301 1.735; H -1.536 -0.932 -0.135; C -0.258 -4.085 -0.073; Si 0.872 -3.089 1.037; C 2.507 -3.967 1.240; C 0.052 -2.857 2.703; O 1.205 -1.632 0.344; H -0.470 -5.065 0.363; H 0.200 -4.245 -1.052; H -1.214 -3.579 -0.227; H 3.175 -3.398 1.890; H 2.369 -4.958 1.680; H 3.002 -4.092 0.275; H -0.917 -2.362 2.609; H 0.674 -2.253 3.367; H -0.116 -3.823 3.187"}}, {"species": "BiH2", "name": "bismuth dihydride", "formula": "H2Bi", "spin": "doublet", "⟨S²⟩_in_ωB97M-V": 0.753, "starts_relaxed": {"by the learned potential": 8, "by DFT, until clearly higher": 3}, "in_PBE0-D3(BJ)": {"bonds_to_the_centre": [{"ligand": "H", "count": 2, "distances_Å": {"Bi–H": 1.788}, "bond_order": 0.99, "relaxed_force_constant_N_per_m": 197, "ligand's_intrinsic_charge_e": -0.09}], "angles_degrees": {"H–Bi–H": [90]}, "centre's_charge_e": {"intrinsic": 0.19, "Bader": 0.57}, "centre's_intrinsic_spin_population": 1.06, "dipole_moment_D": 0.89, "highest_filled_level_eV": -6.08, "orbital_gap_eV": 3.09, "zero_point_energy_kJ_per_mol": 26.5, "entropy_at_298_K_J_per_mol_K": 243, "strongest_harmonic_infrared_bands_[cm⁻¹,km/mol]": [[773, 23], [1827, 461]], "atoms_Å": "Bi 0.000 0.000 0.000; H -1.733 -0.134 -0.418; H 0.311 -1.560 -0.816"}}, {"species": "OSiMe3", "name": "trimethylsiloxyl radical", "formula": "C3H9OSi", "smiles": "C[Si](C)(C)[O]", "spin": "doublet", "⟨S²⟩_in_ωB97M-V": 0.754}], "run_times": ["search over shapes, conformers and spins, with the learned potential OrbMol-v2, 3 runs (3 to 17 atoms): 12 to 89 s each on 4 vCPUs (AMD EPYC).", "PBE0-D3(BJ) relaxations and vibrations, in the DFT code (17 atoms): 418 s on 8 vCPUs (AMD EPYC).", "single points in four functionals, with PBE0's charges and bond orders, in the DFT code (17 atoms): 151 s on 8 vCPUs (AMD EPYC).", "PBE0-D3(BJ) relaxations and vibrations, in the DFT code, 2 runs (3 to 14 atoms): 65 to 92 s each on 4 vCPUs (AMD EPYC).", "single points in four functionals, with PBE0's charges and bond orders, in the DFT code, 2 runs (3 to 14 atoms): 35 to 90 s each on 4 vCPUs (AMD EPYC).", "PBE0 single points without and with spin–orbit coupling, in the DFT code (17 atoms): 10 s on 8 vCPUs (AMD EPYC).", "CCSD(T) in a triple-zeta basis, and MP2 in a quadruple-zeta one, in the DFT code, 2 runs (14 to 17 atoms): 172 to 214 s each on 16 vCPUs (AMD EPYC).", "PBE0 single points without and with spin–orbit coupling, in the DFT code, 2 runs (3 to 14 atoms): 5 to 49 s each on 4 vCPUs (AMD EPYC).", "CCSD(T) in a triple-zeta basis, and MP2 in a quadruple-zeta one, in the DFT code (3 atoms): 8 s on 4 vCPUs (AMD EPYC).", "PBE0-D3(BJ) single points of the two unrelaxed fragments, in the DFT code (14 atoms): 19 s on 4 vCPUs (AMD EPYC)."]}